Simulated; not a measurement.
{"material": "amorphous LaScO₃ on GaN", "family": "amorphous insulators on GaN and silicon carbide", "design": {"channel": "GaN", "host": "La", "guest": "Sc", "share": 0.5, "nitrogen": 0}, "what": "one periodic stack of amorphous LaScO₃ and GaN(0001), with two interfaces", "formula": "Ga120La21Sc21H18N120O72", "method": "Quenched from the melt with the learned potential PET-MAD, and partly relaxed in r²SCAN with the channel's inner planes held. The barriers use this stack's line-up, HSE06 edges for the channel, and dielectric-dependent PBE0 edges for the vibrating glass. The channel is two mirrored halves, whose backs are capped with hydrogen and face each other across a gap.", "check_against_measurements": {"summary": "Barriers for holes were compared with 18 photoemission values from three groups, mostly of simple oxides on GaN. A change of insulator within one group's values was 0.63 eV off, against 1.03 eV for predicting no change, but among the metal oxides alone it was hardly better than predicting no change. Barriers for electrons failed the same check (1.6 eV off, no better than no change), and oxynitrides, the interface's own dipole and the other properties are unchecked.", "properties": {"barrier for holes": {"bar": "missed, with an error in a change of 0.63 eV, where 0.5 was allowed and predicting no change gives 1.03", "least_change_taken_as_resolved": "0.65 eV"}}, "failed": {"barrier for electrons": "an error in a change of 1.63 eV, against a bar of 0.50 and 1.60 for predicting no change"}}, "known_limit": "Against 12 measured cases on GaN and SiC, ten of this method's conduction edges were within about 0.8 eV, as often high as low. MgO's was about 3 eV too low, and that of an oxide of Al and Ti 1.5 eV too high. So a change in the barrier for electrons between insulators was no better than predicting none.", "caveats": ["By our own rule, a cell is partly crystallised if its cations' strongest Bragg peak is over half a perfect crystal's. Glassy ones have 0.15 to 0.4 of it, and some lie between.", "The hybrid's gaps of these glasses can miss those of real films by about 2 eV either way. Silica's is 9.9 eV against a measured 8.9 (Afanas'ev and Stesmans, 2000), and MgO's barriers on GaN are 2.3 eV for holes and 0.1 for electrons, against a measured 1.2 and 2.8 (Supardan and colleagues, 2019)."], "against_photoemission": "This very pair wasn't compared. In the check's La₂O₃ on GaN, the barrier for holes is 0.97 eV below one group's measured value. This design may miss by another amount.", "quench_ps": 13.8, "partly_crystallised": false, "strongest_bragg_peak_of_the_cations": 0.29, "barriers_ev": {"electrons": 2.084, "holes": 0.217}, "r2scan_gap_at_one_k_point_ev": 2.01, "largest_force_left_ev_angstrom": 0.119, "structure_from_learned_potential": {"lattice_angstrom": [[9.567, 5.524, 0.0], [-9.567, 5.524, 0.0], [0.0, 0.0, 46.541]], "sites_fractional": [["Ga", 0.0005, 0.5, 0.6009], ["Ga", 0.1657, 0.831, 0.6043], ["Ga", 0.999, 0.9973, 0.5936], ["Ga", 0.1709, 0.33, 0.6033], ["Ga", 0.3328, 0.6641, 0.6041], ["Ga", 0.3363, 0.1653, 0.5942], ["Ga", 0.5004, 0.4994, 0.6051], ["Ga", 0.6591, 0.8284, 0.604], ["Ga", 0.5067, 0.0071, 0.6048], ["Ga", 0.6728, 0.3382, 0.6018], ["Ga", 0.8326, 0.6664, 0.6044], ["Ga", 0.8388, 0.1678, 0.607], ["N", 0.1696, 0.6685, 0.589], ["N", 0.3338, 0.9969, 0.5894], ["N", 0.1678, 0.1638, 0.5872], ["N", 0.335, 0.4983, 0.5895], ["N", 0.4975, 0.8357, 0.5899], ["N", 0.501, 0.3344, 0.5887], ["N", 0.6661, 0.6654, 0.5897], ["N", 0.831, 0.9979, 0.5902], ["N", 0.674, 0.1696, 0.5898], ["N", 0.8363, 0.5053, 0.5878], ["N", 0.0004, 0.8309, 0.5887], ["N", 0.003, 0.3303, 0.5899], ["Ga", 0.1677, 0.6665, 0.5472], ["Ga", 0.3337, 0.9968, 0.5465], ["Ga", 0.1671, 0.1685, 0.5446], ["Ga", 0.3342, 0.5006, 0.5476], ["Ga", 0.499, 0.8333, 0.5478], ["Ga", 0.5027, 0.3366, 0.5461], ["Ga", 0.6667, 0.6665, 0.5477], ["Ga", 0.8297, 0.0, 0.5467], ["Ga", 0.6679, 0.1668, 0.5478], ["Ga", 0.8341, 0.5012, 0.5466], ["Ga", 0.9998, 0.8298, 0.5462], ["Ga", 0.9996, 0.3323, 0.5477], ["N", 0.0, 0.5, 0.5333], ["N", 0.1667, 0.8333, 0.5333], ["N", 0.0, 0.0, 0.5333], ["N", 0.1667, 0.3333, 0.5333], ["N", 0.3333, 0.6667, 0.5333], ["N", 0.3333, 0.1667, 0.5333], ["N", 0.5, 0.5, 0.5333], ["N", 0.6667, 0.8333, 0.5333], ["N", 0.5, 0.0, 0.5333], ["N", 0.6667, 0.3333, 0.5333], ["N", 0.8333, 0.6667, 0.5333], ["N", 0.8333, 0.1667, 0.5333], ["Ga", 0.0, 0.5, 0.4913], ["Ga", 0.1667, 0.8333, 0.4913], ["Ga", 0.0, 0.0, 0.4913], ["Ga", 0.1667, 0.3333, 0.4913], ["Ga", 0.3333, 0.6667, 0.4913], ["Ga", 0.3333, 0.1667, 0.4913], ["Ga", 0.5, 0.5, 0.4913], ["Ga", 0.6667, 0.8333, 0.4913], ["Ga", 0.5, 0.0, 0.4913], ["Ga", 0.6667, 0.3333, 0.4913], ["Ga", 0.8333, 0.6667, 0.4913], ["Ga", 0.8333, 0.1667, 0.4913], ["N", 0.1667, 0.6667, 0.4775], ["N", 0.3333, 1.0, 0.4775], ["N", 0.1667, 0.1667, 0.4775], ["N", 0.3333, 0.5, 0.4775], ["N", 0.5, 0.8333, 0.4775], ["N", 0.5, 0.3333, 0.4775], ["N", 0.6667, 0.6667, 0.4775], ["N", 0.8333, 1.0, 0.4775], ["N", 0.6667, 0.1667, 0.4775], ["N", 0.8333, 0.5, 0.4775], ["N", 0.0, 0.8333, 0.4775], ["N", 1.0, 0.3333, 0.4775], ["Ga", 0.1667, 0.6667, 0.4354], ["Ga", 0.3333, 1.0, 0.4354], ["Ga", 0.1667, 0.1667, 0.4354], ["Ga", 0.3333, 0.5, 0.4354], ["Ga", 0.5, 0.8333, 0.4354], ["Ga", 0.5, 0.3333, 0.4354], ["Ga", 0.6667, 0.6667, 0.4354], ["Ga", 0.8333, 1.0, 0.4354], ["Ga", 0.6667, 0.1667, 0.4354], ["Ga", 0.8333, 0.5, 0.4354], ["Ga", 0.0, 0.8333, 0.4354], ["Ga", 1.0, 0.3333, 0.4354], ["N", 0.0, 0.5, 0.4217], ["N", 0.1667, 0.8333, 0.4217], ["N", 0.0, 0.0, 0.4217], ["N", 0.1667, 0.3333, 0.4217], ["N", 0.3333, 0.6667, 0.4217], ["N", 0.3333, 0.1667, 0.4217], ["N", 0.5, 0.5, 0.4217], ["N", 0.6667, 0.8333, 0.4217], ["N", 0.5, 0.0, 0.4217], ["N", 0.6667, 0.3333, 0.4217], ["N", 0.8333, 0.6667, 0.4217], ["N", 0.8333, 0.1667, 0.4217], ["Ga", 0.0, 0.5, 0.3796], ["Ga", 0.1667, 0.8333, 0.3796], ["Ga", 0.0, 0.0, 0.3796], ["Ga", 0.1667, 0.3333, 0.3796], ["Ga", 0.3333, 0.6667, 0.3796], ["Ga", 0.3333, 0.1667, 0.3796], ["Ga", 0.5, 0.5, 0.3796], ["Ga", 0.6667, 0.8333, 0.3796], ["Ga", 0.5, 0.0, 0.3796], ["Ga", 0.6667, 0.3333, 0.3796], ["Ga", 0.8333, 0.6667, 0.3796], ["Ga", 0.8333, 0.1667, 0.3796], ["N", 0.1667, 0.6667, 0.3659], ["N", 0.3333, 1.0, 0.3659], ["N", 0.1667, 0.1667, 0.3659], ["N", 0.3333, 0.5, 0.3659], ["N", 0.5, 0.8333, 0.3659], ["N", 0.5, 0.3333, 0.3659], ["N", 0.6667, 0.6667, 0.3659], ["N", 0.8333, 1.0, 0.3659], ["N", 0.6667, 0.1667, 0.3659], ["N", 0.8333, 0.5, 0.3659], ["N", 0.0, 0.8333, 0.3659], ["N", 1.0, 0.3333, 0.3659], ["H", 0.3333, 1.0, 0.344], ["H", 0.1667, 0.1667, 0.344], ["H", 0.3333, 0.5, 0.344], ["H", 0.5, 0.8333, 0.344], ["H", 0.6667, 0.6667, 0.344], ["H", 0.6667, 0.1667, 0.344], ["H", 0.8333, 0.5, 0.344], ["H", 0.0, 0.8333, 0.344], ["H", 1.0, 0.3333, 0.344], ["Ga", 0.0022, 0.4991, 0.9991], ["Ga", 0.1661, 0.8309, 0.9994], ["Ga", 0.9985, 0.997, 0.0003], ["Ga", 0.1732, 0.3328, 0.9997], ["Ga", 0.339, 0.6662, 0.9991], ["Ga", 0.3333, 0.1627, 0.0108], ["Ga", 0.5041, 0.5005, 0.9987], ["Ga", 0.6689, 0.8305, 0.9987], ["Ga", 0.5071, 0.9984, 0.9986], ["Ga", 0.6714, 0.3315, 0.9995], ["Ga", 0.8348, 0.6651, 0.0002], ["Ga", 0.839, 0.1666, 0.9991], ["N", 0.1709, 0.6661, 0.0129], ["N", 0.3379, 0.9964, 0.0136], ["N", 0.1658, 0.1638, 0.0149], ["N", 0.3373, 0.4989, 0.0134], ["N", 0.5031, 0.8323, 0.0135], ["N", 0.5029, 0.332, 0.0135], ["N", 0.6679, 0.6644, 0.0138], ["N", 0.8331, 0.9983, 0.0135], ["N", 0.6711, 0.1657, 0.0133], ["N", 0.8345, 0.4982, 0.0138], ["N", 0.0009, 0.8324, 0.0141], ["N", 0.0058, 0.3333, 0.013], ["Ga", 0.1673, 0.6659, 0.0552], ["Ga", 0.334, 0.996, 0.0568], ["Ga", 0.1636, 0.1665, 0.0573], ["Ga", 0.334, 0.5004, 0.0554], ["Ga", 0.5006, 0.8328, 0.0554], ["Ga", 0.5037, 0.3368, 0.0567], ["Ga", 0.6671, 0.6671, 0.0555], ["Ga", 0.8323, 0.9995, 0.0555], ["Ga", 0.6675, 0.1664, 0.0554], ["Ga", 0.8341, 0.5002, 0.0557], ["Ga", 0.9998, 0.833, 0.0558], ["Ga", 0.0004, 0.3336, 0.0553], ["N", 0.0, 0.5, 0.0696], ["N", 0.1667, 0.8333, 0.0696], ["N", 0.0, 0.0, 0.0696], ["N", 0.1667, 0.3333, 0.0696], ["N", 0.3333, 0.6667, 0.0696], ["N", 0.3333, 0.1667, 0.0696], ["N", 0.5, 0.5, 0.0696], ["N", 0.6667, 0.8333, 0.0696], ["N", 0.5, 0.0, 0.0696], ["N", 0.6667, 0.3333, 0.0696], ["N", 0.8333, 0.6667, 0.0696], ["N", 0.8333, 0.1667, 0.0696], ["Ga", 0.0, 0.5, 0.1116], ["Ga", 0.1667, 0.8333, 0.1116], ["Ga", 0.0, 0.0, 0.1116], ["Ga", 0.1667, 0.3333, 0.1116], ["Ga", 0.3333, 0.6667, 0.1116], ["Ga", 0.3333, 0.1667, 0.1116], ["Ga", 0.5, 0.5, 0.1116], ["Ga", 0.6667, 0.8333, 0.1116], ["Ga", 0.5, 0.0, 0.1116], ["Ga", 0.6667, 0.3333, 0.1116], ["Ga", 0.8333, 0.6667, 0.1116], ["Ga", 0.8333, 0.1667, 0.1116], ["N", 0.1667, 0.6667, 0.1254], ["N", 0.3333, 1.0, 0.1254], ["N", 0.1667, 0.1667, 0.1254], ["N", 0.3333, 0.5, 0.1254], ["N", 0.5, 0.8333, 0.1254], ["N", 0.5, 0.3333, 0.1254], ["N", 0.6667, 0.6667, 0.1254], ["N", 0.8333, 1.0, 0.1254], ["N", 0.6667, 0.1667, 0.1254], ["N", 0.8333, 0.5, 0.1254], ["N", 0.0, 0.8333, 0.1254], ["N", 1.0, 0.3333, 0.1254], ["Ga", 0.1667, 0.6667, 0.1674], ["Ga", 0.3333, 1.0, 0.1674], ["Ga", 0.1667, 0.1667, 0.1674], ["Ga", 0.3333, 0.5, 0.1674], ["Ga", 0.5, 0.8333, 0.1674], ["Ga", 0.5, 0.3333, 0.1674], ["Ga", 0.6667, 0.6667, 0.1674], ["Ga", 0.8333, 1.0, 0.1674], ["Ga", 0.6667, 0.1667, 0.1674], ["Ga", 0.8333, 0.5, 0.1674], ["Ga", 0.0, 0.8333, 0.1674], ["Ga", 1.0, 0.3333, 0.1674], ["N", 0.0, 0.5, 0.1812], ["N", 0.1667, 0.8333, 0.1812], ["N", 0.0, 0.0, 0.1812], ["N", 0.1667, 0.3333, 0.1812], ["N", 0.3333, 0.6667, 0.1812], ["N", 0.3333, 0.1667, 0.1812], ["N", 0.5, 0.5, 0.1812], ["N", 0.6667, 0.8333, 0.1812], ["N", 0.5, 0.0, 0.1812], ["N", 0.6667, 0.3333, 0.1812], ["N", 0.8333, 0.6667, 0.1812], ["N", 0.8333, 0.1667, 0.1812], ["Ga", 0.0, 0.5, 0.2232], ["Ga", 0.1667, 0.8333, 0.2232], ["Ga", 0.0, 0.0, 0.2232], ["Ga", 0.1667, 0.3333, 0.2232], ["Ga", 0.3333, 0.6667, 0.2232], ["Ga", 0.3333, 0.1667, 0.2232], ["Ga", 0.5, 0.5, 0.2232], ["Ga", 0.6667, 0.8333, 0.2232], ["Ga", 0.5, 0.0, 0.2232], ["Ga", 0.6667, 0.3333, 0.2232], ["Ga", 0.8333, 0.6667, 0.2232], ["Ga", 0.8333, 0.1667, 0.2232], ["N", 0.1667, 0.6667, 0.237], ["N", 0.3333, 1.0, 0.237], ["N", 0.1667, 0.1667, 0.237], ["N", 0.3333, 0.5, 0.237], ["N", 0.5, 0.8333, 0.237], ["N", 0.5, 0.3333, 0.237], ["N", 0.6667, 0.6667, 0.237], ["N", 0.8333, 1.0, 0.237], ["N", 0.6667, 0.1667, 0.237], ["N", 0.8333, 0.5, 0.237], ["N", 0.0, 0.8333, 0.237], ["N", 1.0, 0.3333, 0.237], ["H", 0.3333, 1.0, 0.2589], ["H", 0.1667, 0.1667, 0.2589], ["H", 0.3333, 0.5, 0.2589], ["H", 0.5, 0.8333, 0.2589], ["H", 0.6667, 0.6667, 0.2589], ["H", 0.6667, 0.1667, 0.2589], ["H", 0.8333, 0.5, 0.2589], ["H", 0.0, 0.8333, 0.2589], ["H", 1.0, 0.3333, 0.2589], ["La", 0.2616, 0.4151, 0.7449], ["O", 0.5068, 0.4947, 0.6445], ["O", 0.6039, 0.1867, 0.8537], ["O", 0.3307, 0.6476, 0.6437], ["O", 0.5046, 0.4846, 0.9593], ["La", 0.6487, 0.8896, 0.8067], ["La", 0.4894, 0.504, 0.8699], ["O", 0.3502, 0.7476, 0.8124], ["O", 0.3256, 0.9425, 0.8564], ["O", 0.1328, 0.5516, 0.7574], ["O", 0.723, 0.461, 0.8457], ["O", 0.8149, 0.345, 0.9082], ["Sc", 0.9769, 0.9116, 0.8105], ["O", 0.7975, 0.9688, 0.7121], ["O", 0.6908, 0.5148, 0.905], ["Sc", 0.0185, 0.1763, 0.9389], ["Sc", 0.7442, 0.3014, 0.8214], ["O", 0.5844, 0.6593, 0.8262], ["O", 0.9756, 0.9026, 0.8549], ["O", 0.6427, 0.8211, 0.6431], ["O", 0.2626, 0.2843, 0.8505], ["O", 0.8384, 0.5023, 0.6899], ["Sc", 0.0144, 0.8616, 0.9367], ["Sc", 0.3835, 0.5703, 0.8084], ["O", 0.1948, 0.0487, 0.8116], ["La", 0.6917, 0.2203, 0.6718], ["O", 0.693, 0.2486, 0.7237], ["Sc", 0.3275, 0.7425, 0.8576], ["O", 0.0856, 0.074, 0.7038], ["O", 0.5139, 0.6509, 0.911], ["O", 0.3296, 0.5606, 0.8534], ["La", 0.8066, 0.9612, 0.8772], ["Sc", 0.9687, 0.2232, 0.7962], ["La", 0.3441, 0.8518, 0.6721], ["O", 0.0023, 0.1568, 0.8957], ["La", 0.0759, 0.6082, 0.8033], ["O", 0.9919, 0.5073, 0.9602], ["Sc", 0.6787, 0.6659, 0.934], ["O", 0.9306, 0.33, 0.829], ["O", 0.651, 0.1135, 0.8014], ["La", 0.1798, 0.6744, 0.9294], ["O", 0.507, 0.0409, 0.6434], ["La", 0.9184, 0.4444, 0.7342], ["O", 0.1781, 0.3933, 0.8017], ["O", 0.4315, 0.6238, 0.7648], ["La", 0.9152, 0.6706, 0.8675], ["O", 0.4724, 0.1481, 0.7636], ["O", 0.6603, 0.8112, 0.9593], ["La", 0.2191, 0.0318, 0.7442], ["La", 0.8446, 0.9166, 0.6694], ["La", 0.6999, 0.5656, 0.7951], ["O", 0.1526, 0.828, 0.6435], ["La", 0.126, 0.4342, 0.6694], ["O", 0.6834, 0.3684, 0.6399], ["Sc", 0.4898, 0.6486, 0.6694], ["O", 0.8285, 0.4391, 0.7854], ["O", 0.864, 0.1962, 0.7602], ["O", 0.8953, 0.0461, 0.8197], ["O", 0.0004, 0.5034, 0.6399], ["O", 0.1855, 0.0277, 0.9178], ["La", 0.2014, 0.071, 0.8708], ["O", 0.8377, 0.8198, 0.9092], ["La", 0.1015, 0.3801, 0.8677], ["Sc", 0.6478, 0.1182, 0.758], ["Sc", 0.9661, 0.1294, 0.7301], ["O", 0.5258, 0.0009, 0.9591], ["Sc", 0.835, 0.4996, 0.9373], ["O", 0.0005, 0.0108, 0.9609], ["Sc", 0.2529, 0.2556, 0.8078], ["O", 0.0978, 0.1694, 0.7673], ["O", 0.8565, 0.1768, 0.959], ["O", 0.3202, 0.9494, 0.7135], ["Sc", 0.5247, 0.8378, 0.9341], ["O", 0.9877, 0.6801, 0.9138], ["O", 0.6772, 0.6845, 0.6889], ["O", 0.6489, 0.5175, 0.746], ["O", 0.5409, 0.3227, 0.6891], ["O", 0.6648, 0.0111, 0.9094], ["O", 0.346, 0.2673, 0.7298], ["Sc", 0.9966, 0.6448, 0.6648], ["O", 0.3551, 0.6644, 0.9591], ["Sc", 0.6936, 0.1703, 0.9364], ["O", 0.1839, 0.2914, 0.641], ["Sc", 0.6656, 0.3364, 0.884], ["O", 0.1346, 0.6414, 0.6928], ["La", 0.3288, 0.768, 0.7432], ["O", 0.5715, 0.9025, 0.8537], ["O", 0.1617, 0.8439, 0.9607], ["Sc", 0.5142, 0.0138, 0.88], ["O", 0.2154, 0.848, 0.7742], ["O", 0.1848, 0.4755, 0.9115], ["O", 0.366, 0.3425, 0.9081], ["O", 0.8335, 0.6668, 0.9602], ["O", 0.4342, 0.407, 0.7982], ["La", 0.3874, 0.9973, 0.8081], ["La", 0.3928, 0.2122, 0.9404], ["O", 0.1112, 0.6245, 0.8561], ["Sc", 0.3431, 0.4866, 0.9348], ["O", 0.1951, 0.3144, 0.9603], ["La", 0.6457, 0.7485, 0.7357], ["O", 0.0362, 0.322, 0.7138], ["O", 0.3318, 0.466, 0.6932], ["O", 0.8462, 0.6859, 0.6441], ["O", 0.8455, 0.1548, 0.6463], ["O", 0.4674, 0.7638, 0.7012], ["O", 0.3827, 0.8178, 0.9013], ["O", 0.7982, 0.815, 0.7809], ["La", 0.3124, 0.2548, 0.6787], ["O", 0.9439, 0.7139, 0.8147], ["Sc", 0.6786, 0.5128, 0.669], ["Sc", 0.5495, 0.3201, 0.7336], ["O", 0.6662, 0.3221, 0.9596], ["O", 0.5683, 0.9133, 0.759], ["O", 0.5236, 0.1698, 0.9088]]}, "structure_after_r2scan": {"lattice_angstrom": [[9.567, 5.524, 0.0], [-9.567, 5.524, 0.0], [0.0, 0.0, 46.541]], "sites_fractional": [["Ga", 0.9974, 0.5012, 0.6011], ["Ga", 0.1624, 0.8305, 0.604], ["Ga", 0.9976, 0.9982, 0.5947], ["Ga", 0.1681, 0.3309, 0.6034], ["Ga", 0.3295, 0.6647, 0.6043], ["Ga", 0.3348, 0.1655, 0.5949], ["Ga", 0.4972, 0.4999, 0.6051], ["Ga", 0.6555, 0.828, 0.6046], ["Ga", 0.504, 0.0074, 0.6053], ["Ga", 0.6699, 0.3387, 0.6022], ["Ga", 0.829, 0.6666, 0.6047], ["Ga", 0.8358, 0.1698, 0.6076], ["N", 0.1666, 0.6684, 0.5887], ["N", 0.3314, 0.9969, 0.5892], ["N", 0.1663, 0.1644, 0.5873], ["N", 0.3323, 0.4991, 0.5894], ["N", 0.495, 0.8363, 0.5899], ["N", 0.4987, 0.335, 0.5887], ["N", 0.6632, 0.6659, 0.5897], ["N", 0.8293, 0.999, 0.5907], ["N", 0.6711, 0.1702, 0.59], ["N", 0.8332, 0.5057, 0.5879], ["N", 0.9974, 0.8313, 0.5887], ["N", 0.0005, 0.3316, 0.5899], ["Ga", 0.1675, 0.6666, 0.5474], ["Ga", 0.3335, 0.9969, 0.5468], ["Ga", 0.1669, 0.1683, 0.5451], ["Ga", 0.3339, 0.5008, 0.5478], ["Ga", 0.4986, 0.8334, 0.5481], ["Ga", 0.5024, 0.3365, 0.5465], ["Ga", 0.6664, 0.6666, 0.5481], ["Ga", 0.8294, 0.0, 0.5473], ["Ga", 0.6676, 0.167, 0.5482], ["Ga", 0.8336, 0.5013, 0.5469], ["Ga", 0.9994, 0.8301, 0.5465], ["Ga", 0.9993, 0.3326, 0.548], ["N", 0.0, 0.5, 0.5333], ["N", 0.1667, 0.8333, 0.5333], ["N", 0.0, 0.0, 0.5333], ["N", 0.1667, 0.3333, 0.5333], ["N", 0.3333, 0.6667, 0.5333], ["N", 0.3333, 0.1667, 0.5333], ["N", 0.5, 0.5, 0.5333], ["N", 0.6667, 0.8333, 0.5333], ["N", 0.5, 0.0, 0.5333], ["N", 0.6667, 0.3333, 0.5333], ["N", 0.8333, 0.6667, 0.5333], ["N", 0.8333, 0.1667, 0.5333], ["Ga", 0.0, 0.5, 0.4913], ["Ga", 0.1667, 0.8333, 0.4913], ["Ga", 0.0, 0.0, 0.4913], ["Ga", 0.1667, 0.3333, 0.4913], ["Ga", 0.3333, 0.6667, 0.4913], ["Ga", 0.3333, 0.1667, 0.4913], ["Ga", 0.5, 0.5, 0.4913], ["Ga", 0.6667, 0.8333, 0.4913], ["Ga", 0.5, 0.0, 0.4913], ["Ga", 0.6667, 0.3333, 0.4913], ["Ga", 0.8333, 0.6667, 0.4913], ["Ga", 0.8333, 0.1667, 0.4913], ["N", 0.1667, 0.6667, 0.4775], ["N", 0.3333, 1.0, 0.4775], ["N", 0.1667, 0.1667, 0.4775], ["N", 0.3333, 0.5, 0.4775], ["N", 0.5, 0.8333, 0.4775], ["N", 0.5, 0.3333, 0.4775], ["N", 0.6667, 0.6667, 0.4775], ["N", 0.8333, 1.0, 0.4775], ["N", 0.6667, 0.1667, 0.4775], ["N", 0.8333, 0.5, 0.4775], ["N", 0.0, 0.8333, 0.4775], ["N", 1.0, 0.3333, 0.4775], ["Ga", 0.1667, 0.6667, 0.4354], ["Ga", 0.3333, 1.0, 0.4354], ["Ga", 0.1667, 0.1667, 0.4354], ["Ga", 0.3333, 0.5, 0.4354], ["Ga", 0.5, 0.8333, 0.4354], ["Ga", 0.5, 0.3333, 0.4354], ["Ga", 0.6667, 0.6667, 0.4354], ["Ga", 0.8333, 1.0, 0.4354], ["Ga", 0.6667, 0.1667, 0.4354], ["Ga", 0.8333, 0.5, 0.4354], ["Ga", 0.0, 0.8333, 0.4354], ["Ga", 1.0, 0.3333, 0.4354], ["N", 0.0, 0.5, 0.4217], ["N", 0.1667, 0.8333, 0.4217], ["N", 0.0, 0.0, 0.4217], ["N", 0.1667, 0.3333, 0.4217], ["N", 0.3333, 0.6667, 0.4217], ["N", 0.3333, 0.1667, 0.4217], ["N", 0.5, 0.5, 0.4217], ["N", 0.6667, 0.8333, 0.4217], ["N", 0.5, 0.0, 0.4217], ["N", 0.6667, 0.3333, 0.4217], ["N", 0.8333, 0.6667, 0.4217], ["N", 0.8333, 0.1667, 0.4217], ["Ga", 0.0, 0.5, 0.3796], ["Ga", 0.1667, 0.8333, 0.3796], ["Ga", 0.0, 0.0, 0.3796], ["Ga", 0.1667, 0.3333, 0.3796], ["Ga", 0.3333, 0.6667, 0.3796], ["Ga", 0.3333, 0.1667, 0.3796], ["Ga", 0.5, 0.5, 0.3796], ["Ga", 0.6667, 0.8333, 0.3796], ["Ga", 0.5, 0.0, 0.3796], ["Ga", 0.6667, 0.3333, 0.3796], ["Ga", 0.8333, 0.6667, 0.3796], ["Ga", 0.8333, 0.1667, 0.3796], ["N", 0.1667, 0.6667, 0.3659], ["N", 0.3333, 1.0, 0.3659], ["N", 0.1667, 0.1667, 0.3659], ["N", 0.3333, 0.5, 0.3659], ["N", 0.5, 0.8333, 0.3659], ["N", 0.5, 0.3333, 0.3659], ["N", 0.6667, 0.6667, 0.3659], ["N", 0.8333, 1.0, 0.3659], ["N", 0.6667, 0.1667, 0.3659], ["N", 0.8333, 0.5, 0.3659], ["N", 0.0, 0.8333, 0.3659], ["N", 1.0, 0.3333, 0.3659], ["H", 0.3333, 1.0, 0.344], ["H", 0.1667, 0.1667, 0.344], ["H", 0.3333, 0.5, 0.344], ["H", 0.5, 0.8333, 0.344], ["H", 0.6667, 0.6667, 0.344], ["H", 0.6667, 0.1667, 0.344], ["H", 0.8333, 0.5, 0.344], ["H", 0.0, 0.8333, 0.344], ["H", 1.0, 0.3333, 0.344], ["Ga", 0.002, 0.5014, 0.9993], ["Ga", 0.1655, 0.8322, 0.9989], ["Ga", 0.9951, 0.9958, 0.0018], ["Ga", 0.1729, 0.3342, 0.999], ["Ga", 0.3376, 0.6684, 0.9987], ["Ga", 0.3314, 0.1631, 0.0103], ["Ga", 0.5034, 0.503, 0.9985], ["Ga", 0.6678, 0.8325, 0.9984], ["Ga", 0.5082, 0.0011, 0.9984], ["Ga", 0.6709, 0.3321, 0.9998], ["Ga", 0.8335, 0.6671, 0.0004], ["Ga", 0.8417, 0.1675, 0.9985], ["N", 0.1707, 0.6684, 0.0132], ["N", 0.3377, 0.9979, 0.0135], ["N", 0.1645, 0.1646, 0.015], ["N", 0.3367, 0.5009, 0.0132], ["N", 0.5019, 0.8338, 0.0134], ["N", 0.5014, 0.3329, 0.0134], ["N", 0.6669, 0.6662, 0.0139], ["N", 0.8304, 0.9989, 0.0143], ["N", 0.6733, 0.1676, 0.0133], ["N", 0.8335, 0.4998, 0.014], ["N", 0.0008, 0.8322, 0.0145], ["N", 0.0067, 0.3354, 0.013], ["Ga", 0.1674, 0.6664, 0.055], ["Ga", 0.3341, 0.9961, 0.0563], ["Ga", 0.1635, 0.1668, 0.057], ["Ga", 0.3338, 0.5007, 0.0551], ["Ga", 0.5005, 0.833, 0.055], ["Ga", 0.5035, 0.3368, 0.0564], ["Ga", 0.667, 0.6675, 0.0554], ["Ga", 0.8314, 0.9996, 0.0556], ["Ga", 0.668, 0.1665, 0.0551], ["Ga", 0.8339, 0.5005, 0.0555], ["Ga", 0.9998, 0.8326, 0.0559], ["Ga", 0.0005, 0.3337, 0.055], ["N", 0.0, 0.5, 0.0696], ["N", 0.1667, 0.8333, 0.0696], ["N", 0.0, 0.0, 0.0696], ["N", 0.1667, 0.3333, 0.0696], ["N", 0.3333, 0.6667, 0.0696], ["N", 0.3333, 0.1667, 0.0696], ["N", 0.5, 0.5, 0.0696], ["N", 0.6667, 0.8333, 0.0696], ["N", 0.5, 0.0, 0.0696], ["N", 0.6667, 0.3333, 0.0696], ["N", 0.8333, 0.6667, 0.0696], ["N", 0.8333, 0.1667, 0.0696], ["Ga", 0.0, 0.5, 0.1116], ["Ga", 0.1667, 0.8333, 0.1116], ["Ga", 0.0, 0.0, 0.1116], ["Ga", 0.1667, 0.3333, 0.1116], ["Ga", 0.3333, 0.6667, 0.1116], ["Ga", 0.3333, 0.1667, 0.1116], ["Ga", 0.5, 0.5, 0.1116], ["Ga", 0.6667, 0.8333, 0.1116], ["Ga", 0.5, 0.0, 0.1116], ["Ga", 0.6667, 0.3333, 0.1116], ["Ga", 0.8333, 0.6667, 0.1116], ["Ga", 0.8333, 0.1667, 0.1116], ["N", 0.1667, 0.6667, 0.1254], ["N", 0.3333, 1.0, 0.1254], ["N", 0.1667, 0.1667, 0.1254], ["N", 0.3333, 0.5, 0.1254], ["N", 0.5, 0.8333, 0.1254], ["N", 0.5, 0.3333, 0.1254], ["N", 0.6667, 0.6667, 0.1254], ["N", 0.8333, 1.0, 0.1254], ["N", 0.6667, 0.1667, 0.1254], ["N", 0.8333, 0.5, 0.1254], ["N", 0.0, 0.8333, 0.1254], ["N", 1.0, 0.3333, 0.1254], ["Ga", 0.1667, 0.6667, 0.1674], ["Ga", 0.3333, 1.0, 0.1674], ["Ga", 0.1667, 0.1667, 0.1674], ["Ga", 0.3333, 0.5, 0.1674], ["Ga", 0.5, 0.8333, 0.1674], ["Ga", 0.5, 0.3333, 0.1674], ["Ga", 0.6667, 0.6667, 0.1674], ["Ga", 0.8333, 1.0, 0.1674], ["Ga", 0.6667, 0.1667, 0.1674], ["Ga", 0.8333, 0.5, 0.1674], ["Ga", 0.0, 0.8333, 0.1674], ["Ga", 1.0, 0.3333, 0.1674], ["N", 0.0, 0.5, 0.1812], ["N", 0.1667, 0.8333, 0.1812], ["N", 0.0, 0.0, 0.1812], ["N", 0.1667, 0.3333, 0.1812], ["N", 0.3333, 0.6667, 0.1812], ["N", 0.3333, 0.1667, 0.1812], ["N", 0.5, 0.5, 0.1812], ["N", 0.6667, 0.8333, 0.1812], ["N", 0.5, 0.0, 0.1812], ["N", 0.6667, 0.3333, 0.1812], ["N", 0.8333, 0.6667, 0.1812], ["N", 0.8333, 0.1667, 0.1812], ["Ga", 0.0, 0.5, 0.2232], ["Ga", 0.1667, 0.8333, 0.2232], ["Ga", 0.0, 0.0, 0.2232], ["Ga", 0.1667, 0.3333, 0.2232], ["Ga", 0.3333, 0.6667, 0.2232], ["Ga", 0.3333, 0.1667, 0.2232], ["Ga", 0.5, 0.5, 0.2232], ["Ga", 0.6667, 0.8333, 0.2232], ["Ga", 0.5, 0.0, 0.2232], ["Ga", 0.6667, 0.3333, 0.2232], ["Ga", 0.8333, 0.6667, 0.2232], ["Ga", 0.8333, 0.1667, 0.2232], ["N", 0.1667, 0.6667, 0.237], ["N", 0.3333, 1.0, 0.237], ["N", 0.1667, 0.1667, 0.237], ["N", 0.3333, 0.5, 0.237], ["N", 0.5, 0.8333, 0.237], ["N", 0.5, 0.3333, 0.237], ["N", 0.6667, 0.6667, 0.237], ["N", 0.8333, 1.0, 0.237], ["N", 0.6667, 0.1667, 0.237], ["N", 0.8333, 0.5, 0.237], ["N", 0.0, 0.8333, 0.237], ["N", 1.0, 0.3333, 0.237], ["H", 0.3333, 1.0, 0.2589], ["H", 0.1667, 0.1667, 0.2589], ["H", 0.3333, 0.5, 0.2589], ["H", 0.5, 0.8333, 0.2589], ["H", 0.6667, 0.6667, 0.2589], ["H", 0.6667, 0.1667, 0.2589], ["H", 0.8333, 0.5, 0.2589], ["H", 0.0, 0.8333, 0.2589], ["H", 1.0, 0.3333, 0.2589], ["La", 0.2382, 0.4175, 0.7439], ["O", 0.4961, 0.4954, 0.6443], ["O", 0.6819, 0.1989, 0.8602], ["O", 0.3198, 0.6485, 0.6435], ["O", 0.5035, 0.4889, 0.9591], ["La", 0.645, 0.9053, 0.8065], ["La", 0.4833, 0.5018, 0.8665], ["O", 0.3323, 0.7477, 0.8127], ["O", 0.3367, 0.9747, 0.8563], ["O", 0.1152, 0.5478, 0.7581], ["O", 0.7087, 0.4554, 0.8466], ["O", 0.8214, 0.3543, 0.9115], ["Sc", 0.9682, 0.9172, 0.8111], ["O", 0.7727, 0.9712, 0.7122], ["O", 0.6909, 0.5181, 0.9065], ["Sc", 0.0364, 0.1631, 0.9373], ["Sc", 0.7444, 0.3076, 0.8226], ["O", 0.5856, 0.6821, 0.8261], ["O", 0.9762, 0.9135, 0.8557], ["O", 0.6321, 0.8211, 0.6432], ["O", 0.2416, 0.2807, 0.8514], ["O", 0.8273, 0.5043, 0.6895], ["Sc", 0.0052, 0.8621, 0.9382], ["Sc", 0.3799, 0.5815, 0.8083], ["O", 0.1819, 0.0551, 0.8084], ["La", 0.6815, 0.2263, 0.673], ["O", 0.6765, 0.2521, 0.7247], ["Sc", 0.3277, 0.7491, 0.8582], ["O", 0.0595, 0.0758, 0.7025], ["O", 0.5099, 0.6574, 0.9107], ["O", 0.3233, 0.5648, 0.8531], ["La", 0.8014, 0.9695, 0.8767], ["Sc", 0.9693, 0.2288, 0.7954], ["La", 0.3349, 0.8533, 0.6722], ["O", 0.9938, 0.1632, 0.8949], ["La", 0.0627, 0.6064, 0.8045], ["O", 0.9918, 0.5174, 0.961], ["Sc", 0.6742, 0.6707, 0.933], ["O", 0.9434, 0.3543, 0.8251], ["O", 0.6192, 0.1246, 0.8031], ["La", 0.1738, 0.6755, 0.9279], ["O", 0.4995, 0.0436, 0.6435], ["La", 0.8995, 0.4527, 0.7351], ["O", 0.1876, 0.3982, 0.7998], ["O", 0.4205, 0.6205, 0.765], ["La", 0.9072, 0.6799, 0.8685], ["O", 0.448, 0.1507, 0.7627], ["O", 0.6509, 0.8103, 0.9596], ["La", 0.1995, 0.0352, 0.7438], ["La", 0.8341, 0.925, 0.6707], ["La", 0.6952, 0.5751, 0.7958], ["O", 0.1455, 0.8281, 0.6429], ["La", 0.105, 0.4274, 0.6696], ["O", 0.6742, 0.3707, 0.64], ["Sc", 0.4756, 0.647, 0.6696], ["O", 0.8188, 0.4474, 0.7856], ["O", 0.838, 0.1836, 0.763], ["O", 0.8892, 0.0559, 0.8204], ["O", 0.9902, 0.5064, 0.6397], ["O", 0.1586, 0.06, 0.9222], ["La", 0.1974, 0.0804, 0.8739], ["O", 0.8342, 0.8259, 0.9092], ["La", 0.0911, 0.3829, 0.8682], ["Sc", 0.626, 0.123, 0.7593], ["Sc", 0.9408, 0.1305, 0.7303], ["O", 0.5318, 0.0098, 0.9593], ["Sc", 0.8319, 0.5057, 0.9385], ["O", 0.9785, 0.9967, 0.9633], ["Sc", 0.2576, 0.2658, 0.8094], ["O", 0.0806, 0.1755, 0.7649], ["O", 0.8676, 0.1785, 0.959], ["O", 0.3009, 0.951, 0.7123], ["Sc", 0.5203, 0.8433, 0.9337], ["O", 0.9836, 0.6888, 0.9146], ["O", 0.6621, 0.6825, 0.6894], ["O", 0.635, 0.52, 0.7469], ["O", 0.5294, 0.3279, 0.6891], ["O", 0.6617, 0.0148, 0.91], ["O", 0.3292, 0.2723, 0.7297], ["Sc", 0.9881, 0.648, 0.665], ["O", 0.3481, 0.6676, 0.9589], ["Sc", 0.7102, 0.1762, 0.9374], ["O", 0.1693, 0.2864, 0.6408], ["Sc", 0.6773, 0.3425, 0.8849], ["O", 0.1236, 0.6427, 0.693], ["La", 0.3073, 0.7672, 0.7426], ["O", 0.5565, 0.8995, 0.8536], ["O", 0.1589, 0.8471, 0.9604], ["Sc", 0.5187, 0.0249, 0.8793], ["O", 0.1892, 0.8442, 0.7722], ["O", 0.1804, 0.4783, 0.9117], ["O", 0.3646, 0.3535, 0.907], ["O", 0.8284, 0.6727, 0.9609], ["O", 0.4464, 0.4204, 0.8101], ["La", 0.3626, 0.9897, 0.8061], ["La", 0.4115, 0.2414, 0.9402], ["O", 0.1084, 0.6376, 0.8592], ["Sc", 0.3411, 0.4946, 0.9337], ["O", 0.2013, 0.3144, 0.9603], ["La", 0.6289, 0.747, 0.736], ["O", 0.0057, 0.3223, 0.714], ["O", 0.3121, 0.464, 0.6922], ["O", 0.8377, 0.6871, 0.644], ["O", 0.8391, 0.1629, 0.6468], ["O", 0.4514, 0.7595, 0.7015], ["O", 0.3786, 0.8289, 0.9015], ["O", 0.793, 0.8247, 0.7804], ["La", 0.2989, 0.2558, 0.6788], ["O", 0.9345, 0.7191, 0.8163], ["Sc", 0.6684, 0.5171, 0.6691], ["Sc", 0.5318, 0.3234, 0.7336], ["O", 0.6661, 0.3244, 0.9601], ["O", 0.5396, 0.9173, 0.7612], ["O", 0.5148, 0.1818, 0.9054]]}, "definitions": "The barrier for holes is the channel's valence edge less the insulator's, and that for electrons is the insulator's conduction edge less the channel's. By our own rule, the glass's valence edge passes over one filled level for every 20 anions, which in oxides usually puts it 0.2 to 0.7 eV under the highest, and with nitrogen can put it further. Its conduction edge passes over up to as many empty levels that are spread over fewer than ten atoms.", "run_times": ["r²SCAN and HSE06 on the channel's crystal (4 atoms): 11 s on 16 vCPUs (Intel Xeon).", "melt, quench and vibrations of the glass with PET-MAD, 6 runs (100 atoms): 2,043 to 2,118 s each on 4 vCPUs (AMD EPYC).", "r²SCAN relaxation of the glass in the DFT code, 6 runs (100 atoms): 109 to 695 s each on 16 vCPUs (AMD EPYC, Intel Xeon).", "levels of the glass in the DFT code, once with HSE06 and twice with dielectric-dependent PBE0, 6 runs (100 atoms): 292 to 590 s each on 16 vCPUs (AMD EPYC, Intel Xeon).", "melt and quench of the insulator on the channel with PET-MAD, 10 runs (282 atoms): 1,268 to 2,805 s each on 16 vCPUs (AMD EPYC).", "r²SCAN relaxation of the stack in the DFT code, 10 runs (372 atoms): 498 to 1,665 s each on 16 vCPUs (Intel Xeon)."]}